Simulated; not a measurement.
{"series": "dissociative adsorption, as the site changes (reaction: Ga(CH₃)₃(g) → Ga(CH₃)₂* + CH₃*; crystal: InAs; face: (001)-β2(2×4); cover of the other sites: none)", "what_changes": "the site", "about": "These values are gathered from the members' own records, and the series may have further members that aren't given here. A pair of members is compared in the methods that have both. The methods disagree on it if two put it in opposite orders, each by more than any stated margin, and it's otherwise too close to tell if one is within that margin. Signs are counted likewise. A percentage is null where the mean size is within the margin. Agreement between methods doesn't show that they're right.", "quantities": [{"quantity": "the barrier from the lowest earlier minimum on the surface to the saddle, in eV", "methods_and_checks": ["Plane-wave PAW DFT on slabs in the DFT code, with no zero-point terms. A learned potential proposed the structures, r²SCAN+rVV10 converged them, and any other method is a single point on those. This sort of step missed our check against measurements. Against 3 measured activation energies of hydrides' and HCl's sticking on Si(001) and Ge(001), with zero-point terms added and the lowest of our mechanisms for each, r²SCAN+rVV10 was off by 0.33 eV on average (98% of their mean size), and too low in each. On the same structures the error was 0.26 eV (77%) in HSE06-D3(BJ), 0.21 eV (62%) in rev-vdW-DF2, 0.19 eV (57%) in RPBE. An apparent activation energy of sticking is only a rough measure of the saddle's energy from the gas. RPBE has no dispersion term, so can put a state that dispersion binds, as it does a large adsorbed molecule, far too high. The methods' agreement is therefore also counted without it."], "members": [{"member": "at a threefold atom at the trench's edge and the dimer atom that it bears (bare In and bare As)", "r²SCAN+rVV10": 0.0, "HSE06-D3(BJ)": 0.0, "rev-vdW-DF2": 0.03, "RPBE": 0.03}, {"member": "at the two atoms of one dimer (bare As and bare As)", "r²SCAN+rVV10": 1.36, "HSE06-D3(BJ)": 1.39, "rev-vdW-DF2": 1.18, "RPBE": 1.15}], "agreement": {"margin": 0.03, "all methods but RPBE": {"on_each_member's_sign": {"agree": 1, "disagree": 0, "too_close_to_tell": 1}, "on_each_pair's_order": {"agree": 1, "disagree": 0}}, "all methods": {"on_each_member's_sign": {"agree": 1, "disagree": 0, "too_close_to_tell": 1}, "on_each_pair's_order": {"agree": 1, "disagree": 0}}, "HSE06-D3(BJ) against r²SCAN+rVV10": {"on_each_member's_sign": {"agree": 1, "disagree": 0, "too_close_to_tell": 1}, "on_each_pair's_order": {"agree": 1, "disagree": 0}, "mean_difference": 0.015, "mean_absolute_difference_as_percent_of_the_mean_size": 2.2, "mean_absolute_difference_in_changes_between_members_as_percent_of_their_mean_size": 2.2}, "rev-vdW-DF2 against r²SCAN+rVV10": {"on_each_member's_sign": {"agree": 1, "disagree": 0, "too_close_to_tell": 1}, "on_each_pair's_order": {"agree": 1, "disagree": 0}, "mean_difference": -0.075, "mean_absolute_difference_as_percent_of_the_mean_size": 15.4, "mean_absolute_difference_in_changes_between_members_as_percent_of_their_mean_size": 15.4}, "RPBE against r²SCAN+rVV10": {"on_each_member's_sign": {"agree": 1, "disagree": 0, "too_close_to_tell": 1}, "on_each_pair's_order": {"agree": 1, "disagree": 0}, "mean_difference": -0.09, "mean_absolute_difference_as_percent_of_the_mean_size": 17.6, "mean_absolute_difference_in_changes_between_members_as_percent_of_their_mean_size": 17.6}}}, {"quantity": "the largest rise on the whole way from the reactants to the products, any desorption included, in eV", "methods_and_checks": ["Plane-wave PAW DFT on slabs in the DFT code, with no zero-point terms. A learned potential proposed the structures, r²SCAN+rVV10 converged them, and any other method is a single point on those. This sort of step missed our check against measurements. Against 3 measured activation energies of hydrides' and HCl's sticking on Si(001) and Ge(001), with zero-point terms added and the lowest of our mechanisms for each, r²SCAN+rVV10 was off by 0.33 eV on average (98% of their mean size), and too low in each. On the same structures the error was 0.26 eV (77%) in HSE06-D3(BJ), 0.21 eV (62%) in rev-vdW-DF2, 0.19 eV (57%) in RPBE. An apparent activation energy of sticking is only a rough measure of the saddle's energy from the gas. RPBE has no dispersion term, so can put a state that dispersion binds, as it does a large adsorbed molecule, far too high. The methods' agreement is therefore also counted without it."], "members": [{"member": "at a threefold atom at the trench's edge and the dimer atom that it bears (bare In and bare As)", "r²SCAN+rVV10": 0.0, "HSE06-D3(BJ)": 0.0, "rev-vdW-DF2": 0.03, "RPBE": 0.28}, {"member": "at the two atoms of one dimer (bare As and bare As)", "r²SCAN+rVV10": 1.36, "HSE06-D3(BJ)": 1.39, "rev-vdW-DF2": 1.18, "RPBE": 1.4}], "agreement": {"margin": 0.03, "all methods but RPBE": {"on_each_member's_sign": {"agree": 1, "disagree": 0, "too_close_to_tell": 1}, "on_each_pair's_order": {"agree": 1, "disagree": 0}}, "all methods": {"on_each_member's_sign": {"agree": 1, "disagree": 0, "too_close_to_tell": 1}, "on_each_pair's_order": {"agree": 1, "disagree": 0}}, "HSE06-D3(BJ) against r²SCAN+rVV10": {"on_each_member's_sign": {"agree": 1, "disagree": 0, "too_close_to_tell": 1}, "on_each_pair's_order": {"agree": 1, "disagree": 0}, "mean_difference": 0.015, "mean_absolute_difference_as_percent_of_the_mean_size": 2.2, "mean_absolute_difference_in_changes_between_members_as_percent_of_their_mean_size": 2.2}, "rev-vdW-DF2 against r²SCAN+rVV10": {"on_each_member's_sign": {"agree": 1, "disagree": 0, "too_close_to_tell": 1}, "on_each_pair's_order": {"agree": 1, "disagree": 0}, "mean_difference": -0.075, "mean_absolute_difference_as_percent_of_the_mean_size": 15.4, "mean_absolute_difference_in_changes_between_members_as_percent_of_their_mean_size": 15.4}, "RPBE against r²SCAN+rVV10": {"on_each_member's_sign": {"agree": 1, "disagree": 0, "too_close_to_tell": 1}, "on_each_pair's_order": {"agree": 1, "disagree": 0}, "mean_difference": 0.16, "mean_absolute_difference_as_percent_of_the_mean_size": 23.5, "mean_absolute_difference_in_changes_between_members_as_percent_of_their_mean_size": 17.6}}}, {"quantity": "the saddle's energy from the gas, in eV", "methods_and_checks": ["Plane-wave PAW DFT on slabs in the DFT code, with no zero-point terms. A learned potential proposed the structures, r²SCAN+rVV10 converged them, and any other method is a single point on those. This sort of step missed our check against measurements. Against 3 measured activation energies of hydrides' and HCl's sticking on Si(001) and Ge(001), with zero-point terms added and the lowest of our mechanisms for each, r²SCAN+rVV10 was off by 0.33 eV on average (98% of their mean size), and too low in each. On the same structures the error was 0.26 eV (77%) in HSE06-D3(BJ), 0.21 eV (62%) in rev-vdW-DF2, 0.19 eV (57%) in RPBE. An apparent activation energy of sticking is only a rough measure of the saddle's energy from the gas. RPBE has no dispersion term, so can put a state that dispersion binds, as it does a large adsorbed molecule, far too high. The methods' agreement is therefore also counted without it."], "members": [{"member": "at a threefold atom at the trench's edge and the dimer atom that it bears (bare In and bare As)", "r²SCAN+rVV10": -0.82, "HSE06-D3(BJ)": -0.92, "rev-vdW-DF2": -0.53, "RPBE": 0.28}, {"member": "at the two atoms of one dimer (bare As and bare As)", "r²SCAN+rVV10": 0.53, "HSE06-D3(BJ)": 0.47, "rev-vdW-DF2": 0.62, "RPBE": 1.4}], "agreement": {"margin": 0.03, "all methods but RPBE": {"on_each_member's_sign": {"agree": 2, "disagree": 0}, "on_each_pair's_order": {"agree": 1, "disagree": 0}}, "all methods": {"on_each_member's_sign": {"agree": 1, "disagree": 1}, "on_each_pair's_order": {"agree": 1, "disagree": 0}}, "HSE06-D3(BJ) against r²SCAN+rVV10": {"on_each_member's_sign": {"agree": 2, "disagree": 0}, "on_each_pair's_order": {"agree": 1, "disagree": 0}, "mean_difference": -0.08, "mean_absolute_difference_as_percent_of_the_mean_size": 11.9, "mean_absolute_difference_in_changes_between_members_as_percent_of_their_mean_size": 3.0}, "rev-vdW-DF2 against r²SCAN+rVV10": {"on_each_member's_sign": {"agree": 2, "disagree": 0}, "on_each_pair's_order": {"agree": 1, "disagree": 0}, "mean_difference": 0.19, "mean_absolute_difference_as_percent_of_the_mean_size": 28.1, "mean_absolute_difference_in_changes_between_members_as_percent_of_their_mean_size": 14.8}, "RPBE against r²SCAN+rVV10": {"on_each_member's_sign": {"agree": 1, "disagree": 1}, "on_each_pair's_order": {"agree": 1, "disagree": 0}, "mean_difference": 0.985, "mean_absolute_difference_as_percent_of_the_mean_size": 145.9, "mean_absolute_difference_in_changes_between_members_as_percent_of_their_mean_size": 17.0}}}, {"quantity": "the adsorption energy, in eV", "methods_and_checks": ["Plane-wave PAW DFT on slabs in the DFT code, with no zero-point terms. A learned potential proposed the structures, r²SCAN+rVV10 converged them, and any other method is a single point on those. This sort of step missed our check against measurements. Against 3 measured activation energies of hydrides' and HCl's sticking on Si(001) and Ge(001), with zero-point terms added and the lowest of our mechanisms for each, r²SCAN+rVV10 was off by 0.33 eV on average (98% of their mean size), and too low in each. On the same structures the error was 0.26 eV (77%) in HSE06-D3(BJ), 0.21 eV (62%) in rev-vdW-DF2, 0.19 eV (57%) in RPBE. An apparent activation energy of sticking is only a rough measure of the saddle's energy from the gas. RPBE has no dispersion term, so can put a state that dispersion binds, as it does a large adsorbed molecule, far too high. The methods' agreement is therefore also counted without it."], "members": [{"member": "at a threefold atom at the trench's edge and the dimer atom that it bears (bare In and bare As)", "r²SCAN+rVV10": -0.83, "HSE06-D3(BJ)": -0.92, "rev-vdW-DF2": -0.56, "RPBE": 0.25}, {"member": "at the two atoms of one dimer (bare As and bare As)", "r²SCAN+rVV10": -0.83, "HSE06-D3(BJ)": -0.92, "rev-vdW-DF2": -0.56, "RPBE": 0.25}], "agreement": {"margin": 0.03, "all methods but RPBE": {"on_each_member's_sign": {"agree": 2, "disagree": 0}, "on_each_pair's_order": {"agree": 0, "disagree": 0, "too_close_to_tell": 1}}, "all methods": {"on_each_member's_sign": {"agree": 0, "disagree": 2}, "on_each_pair's_order": {"agree": 0, "disagree": 0, "too_close_to_tell": 1}}, "HSE06-D3(BJ) against r²SCAN+rVV10": {"on_each_member's_sign": {"agree": 2, "disagree": 0}, "on_each_pair's_order": {"agree": 0, "disagree": 0, "too_close_to_tell": 1}, "mean_difference": -0.09, "mean_absolute_difference_as_percent_of_the_mean_size": 10.8, "mean_absolute_difference_in_changes_between_members_as_percent_of_their_mean_size": null}, "rev-vdW-DF2 against r²SCAN+rVV10": {"on_each_member's_sign": {"agree": 2, "disagree": 0}, "on_each_pair's_order": {"agree": 0, "disagree": 0, "too_close_to_tell": 1}, "mean_difference": 0.27, "mean_absolute_difference_as_percent_of_the_mean_size": 32.5, "mean_absolute_difference_in_changes_between_members_as_percent_of_their_mean_size": null}, "RPBE against r²SCAN+rVV10": {"on_each_member's_sign": {"agree": 0, "disagree": 2}, "on_each_pair's_order": {"agree": 0, "disagree": 0, "too_close_to_tell": 1}, "mean_difference": 1.08, "mean_absolute_difference_as_percent_of_the_mean_size": 130.1, "mean_absolute_difference_in_changes_between_members_as_percent_of_their_mean_size": null}}}, {"quantity": "the reaction energy, in eV", "methods_and_checks": ["Plane-wave PAW DFT on slabs in the DFT code, with no zero-point terms. A learned potential proposed the structures, r²SCAN+rVV10 converged them, and any other method is a single point on those. This sort of step missed our check against measurements. Against 3 measured activation energies of hydrides' and HCl's sticking on Si(001) and Ge(001), with zero-point terms added and the lowest of our mechanisms for each, r²SCAN+rVV10 was off by 0.33 eV on average (98% of their mean size), and too low in each. On the same structures the error was 0.26 eV (77%) in HSE06-D3(BJ), 0.21 eV (62%) in rev-vdW-DF2, 0.19 eV (57%) in RPBE. An apparent activation energy of sticking is only a rough measure of the saddle's energy from the gas. RPBE has no dispersion term, so can put a state that dispersion binds, as it does a large adsorbed molecule, far too high. The methods' agreement is therefore also counted without it."], "members": [{"member": "at a threefold atom at the trench's edge and the dimer atom that it bears (bare In and bare As)", "r²SCAN+rVV10": -1.18, "HSE06-D3(BJ)": -1.38, "rev-vdW-DF2": -0.92, "RPBE": -0.15}, {"member": "at the two atoms of one dimer (bare As and bare As)", "r²SCAN+rVV10": -1.33, "HSE06-D3(BJ)": -1.52, "rev-vdW-DF2": -1.06, "RPBE": -0.33}], "agreement": {"margin": 0.03, "all methods but RPBE": {"on_each_member's_sign": {"agree": 2, "disagree": 0}, "on_each_pair's_order": {"agree": 1, "disagree": 0}}, "all methods": {"on_each_member's_sign": {"agree": 2, "disagree": 0}, "on_each_pair's_order": {"agree": 1, "disagree": 0}}, "HSE06-D3(BJ) against r²SCAN+rVV10": {"on_each_member's_sign": {"agree": 2, "disagree": 0}, "on_each_pair's_order": {"agree": 1, "disagree": 0}, "mean_difference": -0.195, "mean_absolute_difference_as_percent_of_the_mean_size": 15.5, "mean_absolute_difference_in_changes_between_members_as_percent_of_their_mean_size": 6.7}, "rev-vdW-DF2 against r²SCAN+rVV10": {"on_each_member's_sign": {"agree": 2, "disagree": 0}, "on_each_pair's_order": {"agree": 1, "disagree": 0}, "mean_difference": 0.265, "mean_absolute_difference_as_percent_of_the_mean_size": 21.1, "mean_absolute_difference_in_changes_between_members_as_percent_of_their_mean_size": 6.7}, "RPBE against r²SCAN+rVV10": {"on_each_member's_sign": {"agree": 2, "disagree": 0}, "on_each_pair's_order": {"agree": 1, "disagree": 0}, "mean_difference": 1.02, "mean_absolute_difference_as_percent_of_the_mean_size": 80.9, "mean_absolute_difference_in_changes_between_members_as_percent_of_their_mean_size": 20.0}}}]}